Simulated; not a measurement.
{"formula": "RaThBi2", "space_group": "R-3m", "property": "relaxed structure and formation energy", "method": {"name": "r²SCAN+rVV10", "program": "our DFT code", "known_error": "On compounds with a large volume per atom in our tests, it missed measured formation enthalpies by 0.06 eV per atom and volumes by 1.7% on average."}, "notes": ["A learned potential took the relaxation's first steps, and DFT finished it. No distortion of lower symmetry was looked for, except any that an order of spins or orbitals brings, so the crystal may be unstable against one.", "The hull is built from a list of measured and predicted phases of these elements, in the same method. Most of those were relaxed by a learned potential and then loosely by DFT, which in a few left the potential's cell as it was.", "In our tests the cohesive energies of Th to Cm missed by up to 1 eV per atom.", "Without spin–orbit coupling, which lowers free atoms of Tl, Pb, Bi and Po, the cohesive energy is too high.", "The formation energy is relative to bcc Ra, fcc Th and rhombohedral Bi.", "Our list of phases has no other structure of this formula, so none was compared.", "Nearly all the compounds of Ra from which the hull is built are copies of like elements' compounds, so a missing competing phase is likelier than usual.", "Without spin–orbit coupling, the gap in r²SCAN+rVV10 of a compound of Pb, Bi or Po can be far wider than the real one, as it is in PbTe and Bi₂Te₃.", "With spin–orbit coupling a gap in r²SCAN+rVV10 is usually too narrow, so it needn't be nearer the real one than the gap without."], "caution": "Some of these results are doubtful; see the notes after them.", "values": {"formation_energy_eV_per_atom": -0.97, "energy_above_hull_meV_per_atom": 0, "cohesive_energy_eV_per_atom": 4.25, "band_gap_eV": 0.3, "gap_is_direct": false, "least_direct_gap_eV": 0.71, "density_g_per_cm3": 8.93, "volume_Å3_per_atom": 40.73, "magnetic_order": "none", "formation_energy_with_spin_orbit_eV_per_atom": -0.968, "band_gap_with_spin_orbit_eV": 0.0, "states_at_fermi_level_with_spin_orbit_per_eV_per_atom": 0.04, "dimensions_of_bonding": 3, "is_polar": false, "nearest_neighbours_Å": {"Th–Bi": 3.27, "Ra–Bi": 3.64}, "neighbours": {"Ra": "6 Bi at 3.64 Å [octahedron, angles 82 to 98°]", "Th": "6 Bi at 3.27 Å [octahedron, angles 86 to 94°]", "Bi": "3 Th at 3.27 Å and 3 Ra at 3.64 Å"}, "lowest_mixture_of_other_formulas": [{"formula": "Ra5Bi4", "space_group": "Cmce", "share_of_atoms": 0.45, "formation_energy_eV_per_atom": -1.057, "structure_is_by_analogy": true}, {"formula": "Th3Bi4", "space_group": "I-43d", "share_of_atoms": 0.438, "formation_energy_eV_per_atom": -0.816, "structure_is_from": "the Materials Project"}, {"formula": "Th5Bi4", "space_group": "P6_3/mcm", "share_of_atoms": 0.113, "formation_energy_eV_per_atom": -0.709, "structure_is_by_analogy": true}], "energy_above_that_mixture_meV_per_atom": -57}, "structure": {"cell": {"a": 4.778, "c": 24.715}, "sites": [["Ra", "3a", 0, 0, 0], ["Th", "3b", 0, 0, 0.5], ["Bi", "6c", 0, 0, 0.2374]], "relaxed_in": "r²SCAN+rVV10", "before_relaxation": {"source": "a guess, made by putting other elements into another crystal's structure, with its cell estimated from like compounds, by learned potentials and a fit to DFT's volumes", "space_group": "R-3m", "cell": {"a": 4.794, "c": 25.27}, "sites": [["Ra", "3a", 0, 0, 0], ["Th", "3b", 0, 0, 0.5], ["Bi", "6c", 0, 0, 0.2378]]}}, "notes_on_the_results": {"notes": ["The values with spin–orbit coupling rest on a further run, with no atom moved. All the others leave it out. In our tests on ThN and ThTe, the coupling raised the formation energy by 0.01 eV per atom in our DFT code, but by 0.06 and 0.03 in VASP. The states at the Fermi level that it has with the coupling are averaged over about 0.1 eV.", "With a gap as narrow as this crystal's, r²SCAN+rVV10 can put the wrong valley lowest, as it does in Ge.", "The relaxed crystal is itself among the listed phases, one built by analogy with a form of BaThBi₂.", "Radium and thorium have no stable isotopes, so this crystal is radioactive.", "No moments survive from a start with parallel spins.", "The band gap is indirect, from Γ to the zone-boundary point k = (0, 0.5, 1). The least direct gap lies at the zone-boundary point k = (0, 0.5, 1). Here k is in the reciprocal axes of the conventional cell.", "With spin–orbit coupling it has no gap, as the valence and conduction bands overlap by at least 0.16 eV."]}, "run_times": {"relaxation_and_ground_state": ["The learned potential PET-MAD, first guess at the structure, which DFT may not use (4 atoms): 11 s on 4 vCPUs (AMD EPYC).", "Our DFT code, r²SCAN+rVV10 single point, 5 runs (4 atoms): from 8 s (81 k-points, light settings) to 30 s (64 k-points, spin-polarised) on 4 vCPUs, summing to 86 s.", "Our DFT code, r²SCAN+rVV10 relaxation, 2 runs (4 atoms): 75 s (256 k-points, 4 steps) and 1.7 min (108 k-points, 8 steps) on 4 vCPUs.", "Our DFT code, r²SCAN+rVV10 single point with band energies, 2 runs (4 atoms, 196 k-points): 18 s (bands at 9 k-points) and 26 s (bands at 98 k-points) on 4 vCPUs.", "Our DFT code, r²SCAN+rVV10+SOC single point with band energies (4 atoms, 81 k-points, bands at 10 k-points): 56 s on 4 vCPUs (Intel Xeon).", "Our DFT code, r²SCAN+rVV10+SOC single point with density of states (4 atoms, 864 k-points): 75 s on 16 vCPUs (Intel Xeon).", "Together these used 45 vCPU-minutes."]}}